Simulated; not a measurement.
{"formula": "Rb2CuF4", "space_group": "Cmce", "property": "relaxed structure and formation energy", "method": {"name": "r²SCAN+U (U = 3 eV on Cu)", "program": "dft", "known_error": "On oxides, oxysalts and halides of mono- and divalent Cu in our tests, each left out of the fit of its elements' energies, it missed measured formation enthalpies by 0.02 eV per atom on average. Its competing phases and elements may have used any of our builds. Put on one zero, their energies agreed within 0.13 meV per atom in nine of ten, but about one magnetic run in fifty ended in another state."}, "notes": ["A learned potential took the relaxation's first steps, and DFT finished it. No distortion of lower symmetry was looked for, except any that an order of spins or orbitals brings, so the crystal may be unstable against one.", "The hull is built from a list of measured and predicted phases of these elements, in the same method. Most of those were relaxed by a learned potential and then loosely by DFT, which in a few left the potential's cell as it was.", "The energies of the metals with a U, and of O₂, F₂ and Cl₂, each have a shift that is fitted to measured formation enthalpies.", "A label such as F1 counts that element's sites, in the structure's order.", "The formation energy is relative to bcc Rb, Cu's fitted energy and F₂'s fitted energy.", "In our tests on five chlorides and bromides, the gap in r²SCAN with a U was up to 1.5 eV too narrow. We have tested no fluoride, whose gap may be several eV too narrow.", "r²SCAN+U can choose the wrong magnetic order, or give one to a crystal that really has none."], "caution": "Some of these results are doubtful; see the notes after them.", "values": {"formation_energy_eV_per_atom": -2.571, "energy_above_hull_meV_per_atom": 0, "band_gap_eV": 3.16, "gap_is_direct": false, "least_direct_gap_eV": 3.23, "density_g_per_cm3": 4.33, "volume_Å3_per_atom": 17.03, "magnetic_order": "ferromagnetic", "kind_of_order_is_decided_in_this_method": false, "net_moment_μB_per_formula_unit": 1.0, "dimensions_of_bonding": 3, "is_polar": false, "nearest_neighbours_Å": {"Cu–F": 1.91, "Rb–F": 2.81}, "neighbours": {"Rb": "9 F (1 at 2.81, 4 at 2.85 and 4 at 2.99 Å)", "Cu": "6 F (2 at 1.91, 2 at 1.94 and 2 at 2.32 Å) [CuF₆ octahedron, uneven bonds]", "F1": "1 Cu at 1.94 Å and 5 Rb (1 at 2.81 and 4 at 2.99 Å)", "F2": "2 Cu at 1.91 and 2.32 Å (180° apart) and 4 Rb at 2.85 Å"}, "shortest_distances_of_other_pairs_Å": {"Rb–Cu": 3.55, "Rb–Rb": 3.81}, "lowest_mixture_of_other_formulas": [{"formula": "RbCuF3", "space_group": "I4/mcm", "share_of_atoms": 0.714, "formation_energy_eV_per_atom": -2.406, "structure_is_from": "the Materials Project"}, {"formula": "RbF", "space_group": "Fm-3m", "share_of_atoms": 0.286, "formation_energy_eV_per_atom": -2.881, "structure_is_from": "the Materials Project"}], "energy_above_that_mixture_meV_per_atom": -30}, "structure": {"cell": {"a": 13.308, "b": 5.985, "c": 5.985}, "sites": [["Rb", "8d", 0.3569, 0, 0], ["Cu", "4a", 0, 0, 0], ["F", "8d", 0.1457, 0, 0], ["F", "8f", 0, 0.2258, 0.2258]], "relaxed_in": "r²SCAN+U (U = 3 eV on Cu)", "before_relaxation": {"source": "a guess, made by putting other elements into another crystal's structure, and relaxing or resizing it with learned potentials", "space_group": "Cmce", "cell": {"a": 13.191, "b": 5.947, "c": 5.947}, "sites": [["Rb", "8d", 0.3565, 0, 0], ["Cu", "4a", 0, 0, 0], ["F", "8d", 0.1469, 0, 0], ["F", "8f", 0, 0.2292, 0.229]]}}, "notes_on_the_results": {"notes": ["Through its 6 F, Cu shares corners with 4 Cu (Cu–F–Cu 180°). That count leaves out Rb.", "Another structure of this formula, one built by analogy with a form of K₂CuF₄, in space group I4/mcm, lies 7 meV per atom above the crystal.", "The relaxed crystal is itself among the listed phases, one built by analogy with a form of K₂CuF₄.", "The magnetic order is undecided, since the lowest states are too close to rank with confidence.", "Occupations of the d shells' natural orbitals, out of 1 for each spin, with U = 3 eV on Cu: Cu, majority 1.00 × 3, 0.99 × 2 and minority 1.00 × 3, 0.98, 0.23.", "The electrons with a U may settle in several states, and this is the lowest that a search found in this cell.", "The band gap runs from the top of the valence bands at Γ in the majority spin to the bottom of the conduction bands at the zone-boundary point k = (0, 0, 0.5) in the other. The least direct gap within one spin lies at a point near k = (0.17, 0.07, 0.13). Here k is in the reciprocal axes of the conventional cell."]}, "run_times": {"relaxation_and_ground_state": ["The learned potential PET-MAD, first guess at the structure, which DFT may not use (14 atoms): 12 s on 4 vCPUs (Intel Xeon).", "r²SCAN+U single point, 14 runs: from 8 s (14 atoms, 36 k-points, light settings) to 27 s (28 atoms, 18 k-points, spin-polarised, light settings) on 4 vCPUs, summing to 3.8 min.", "r²SCAN+U single point, 7 runs (spin-polarised): from 13 s (28 atoms, 18 k-points, light settings) to 1.7 min (56 atoms, 72 k-points) on 16 vCPUs, summing to 4.3 min.", "r²SCAN+U search for the lowest filling of the orbitals, 2 runs (14 atoms, 3×3×3 k-mesh, spin-polarised, light settings): 19 to 45 s each on 4 vCPUs.", "r²SCAN+U relaxation (14 atoms, 36 k-points, spin-polarised, 7 steps): 15 s on 16 vCPUs (Intel Xeon).", "r²SCAN+U single point with band energies, 2 runs (14 atoms, 288 k-points, spin-polarised): 22 s (bands at 37 k-points) and 27 s (bands at 64 k-points) on 16 vCPUs (Intel Xeon).", "Together these used 1.8 vCPU-hours."]}}